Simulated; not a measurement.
{"formula": "LaIr2B2", "space_group": "Fddd", "property": "surface energy and work function", "of": {"face": "(0 0 1)", "termination": "Ir, with LaB2 at 1.27 Å beneath it as cut"}, "method": {"name": "r²SCAN on a slab", "program": "dft", "known_error": "In our r²SCAN tests, work functions were 0.2 eV too low on average and up to 0.7 (37 faces of 16 crystals), and five elements' mean surface energies within 21% of measurement; compounds' are untested."}, "notes": ["The surface stress is rough: in our test on one face of a metal, it went from 0.8 to 1.9 N/m with the mesh and the thickness.", "The cut parts a slightly buckled plane of atoms, and a face that ends in the whole plane can have very different values.", "The slab is bare and stoichiometric. A learned potential (PET-OMat) chose its cut and starting positions, from which r²SCAN relaxed it. A reconstruction may have been missed, and no other thickness was tried.", "The values leave out spin–orbit coupling."], "structure": {"origin_choice": 2, "cell": {"a": 6.117, "b": 9.429, "c": 10.633}, "sites": [["La", "8a", 0.125, 0.125, 0.125], ["Ir", "16g", 0.125, 0.125, 0.4944], ["B", "16f", 0.125, 0.4481, 0.125]], "relaxed_in": "r²SCAN", "starting_structure": "a calculated one from the Open Quantum Materials Database", "slab": {"atoms": 30, "thickness_A": 15.9, "surface_cell": {"a": 5.62, "b": 5.62, "gamma": 114.1}}}, "values": {"surface_energy_J_per_m2": 1.95, "work_function_eV": 3.4, "tensile_surface_stress_averaged_over_directions_N_per_m": 1.3, "outer_atoms_move_out_from_slab_middle_A": {"Ir": -0.26}}, "ground_state": {"method": "r²SCAN", "program": "dft", "energy_above_hull_meV_per_atom": 0, "magnetic_order": "none"}, "notes_on_the_results": {"notes": ["The cut breaks 13.9 Ir–B (2.17 Å), 13.9 Ir–Ir (2.78 to 2.81 Å), 13.9 La–B (3.14 Å), 13.9 La–Ir (3.36 Å) and 6.9 La–La (3.87 Å) bonds per nm², for the two new faces together."]}, "run_times": {"this_property": ["The learned potential PET-OMat, first guess at the structure, which DFT may not use (10 atoms): 7 s on 4 vCPUs (Intel Xeon).", "The learned potential PET-OMat, screening and relaxations of candidate slabs, 3 runs (at most 112 atoms): from 37 s (1 face) to 2.5 min (13 faces) on 16 vCPUs, summing to 3.8 min.", "r²SCAN relaxation in a fixed cell, 3 runs (30 atoms, cell with vacuum): from 34 s (49 k-points, 5 steps) to 55 s (42 k-points, 6 steps) on 16 vCPUs (AMD EPYC), summing to 2.2 min.", "r²SCAN single point, 6 runs: from 20 s (10 atoms, 1,134 k-points) to 58 s (30 atoms, 100 k-points, cell with vacuum) on 16 vCPUs (AMD EPYC), summing to 3.8 min.", "Together these used 2.6 vCPU-hours.", "These runs were for 3 cuts of its faces together."]}}